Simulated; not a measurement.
{"formula": "LiNbO3", "space_group": "R3c", "property": "Seebeck coefficient against doping and temperature", "of": {"carriers": "holes"}, "method": {"name": "Boltzmann equation at a constant relaxation time, on r²SCAN's bands with spin–orbit coupling", "program": "The DFT code and BoltzTraP2 26.3.1", "known_error": "In our only tests with gaps over 1 eV in r²SCAN, on three oxides and TiCoSb, whose gaps reach 2.2 eV, it fell short of all 14 measured coefficients, typically by a third."}, "notes": ["BoltzTraP2 interpolated the bands from 337 k-points that symmetry leaves distinct, and misses further points near the edges by about 1 meV.", "Each mass is that of one parabolic band with as many holes and the same conductivity or Seebeck coefficient.", "The values without an axis are for grains of all orientations side by side.", "While one sign of carrier conducts, the coefficient depends on how the relaxation time changes with energy, and not on its length. The second set of values has scattering in proportion to the density of states, which in doped crystals missed measurements by more, nearly always falling short, and sometimes had the wrong sign.", "Doping only moves the Fermi level in the static crystal's bands, which is crude at 10²¹ per cm³. Phonon drag and polarons are left out, and whether the crystal can be so doped or so heated isn't calculated.", "The remaining notes are on the crystal's structure and ground state.", "In a wide-gap oxide of Ti, V, Nb, Ta, Mo or W, the gap in r²SCAN is typically 0 to 15% below the measured edge of absorption, by our tests."], "caution": "Some of these results are doubtful; see the notes after them.", "structure": {"cell": {"a": 5.138, "c": 13.885}, "sites": [["Li", "6a", 0, 0, 0], ["Nb", "6a", 0, 0, 0.218], ["O", "18b", 0.0448, 0.3436, 0.281]], "relaxed_in": "r²SCAN", "starting_structure": "a measured one from the Crystallography Open Database"}, "values": {"net_doping_per_cm3": [1e+18, 1e+19, 1e+20, 1e+21], "seebeck_coefficient_microvolt_per_K": {"300 K": [778, 580, 386, 211], "600 K": [878, 679, 481, 286], "900 K": [921, 723, 525, 328]}, "seebeck_coefficient_with_scattering_by_density_of_states_microvolt_per_K": {"300 K": [649, 451, 258, 94], "600 K": [795, 597, 400, 214], "900 K": [872, 674, 477, 284]}, "seebeck_coefficient_by_axis_microvolt_per_K": {"a": {"300 K": [763, 565, 370, 198], "600 K": [869, 671, 473, 278], "900 K": [915, 717, 518, 321]}, "c": {"300 K": [827, 629, 433, 248], "600 K": [897, 699, 501, 303], "900 K": [935, 737, 539, 341]}}, "conductivity_over_relaxation_time_1e18_per_ohm_m_s": {"300 K": [0.0074, 0.074, 0.73, 6.4], "600 K": [0.0048, 0.048, 0.48, 4.6], "900 K": [0.0039, 0.039, 0.39, 3.8]}, "conductivity_over_relaxation_time_by_axis_1e18_per_ohm_m_s": {"a": {"300 K": [0.0085, 0.085, 0.83, 7.0], "600 K": [0.005, 0.05, 0.5, 4.8], "900 K": [0.0039, 0.039, 0.39, 3.8]}, "c": {"300 K": [0.0052, 0.052, 0.52, 5.2], "600 K": [0.0044, 0.044, 0.44, 4.4], "900 K": [0.0039, 0.039, 0.39, 3.8]}}, "fermi_level_below_the_valence_band_top_eV": {"300 K": [-0.16, -0.1, -0.04, 0.03], "600 K": [-0.4, -0.28, -0.16, -0.04], "900 K": [-0.66, -0.48, -0.3, -0.12]}, "conductivity_mass_in_electron_masses": {"300 K": [3.8, 3.8, 3.9, 4.4], "600 K": [5.8, 5.8, 5.9, 6.1], "900 K": [7.2, 7.2, 7.2, 7.4]}, "seebeck_mass_in_electron_masses": {"300 K": [9.1, 9.1, 9.3, 11], "600 K": [9.8, 9.8, 9.8, 9.8], "900 K": [9.2, 9.2, 9.2, 9.1]}, "highest_power_factor_over_relaxation_time_1e10_W_per_m_K2_s": {"300 K": 29, "600 K": 38, "900 K": 41}, "doping_at_that_power_factor_per_cm3": {"300 K": 1e+21, "600 K": 1e+21, "900 K": 1e+21}, "seebeck_coefficient_at_that_power_factor_microvolt_per_K": {"300 K": 211, "600 K": 286, "900 K": 328}, "gap_of_these_bands_eV": 3.96}, "ground_state": {"method": "r²SCAN", "program": "dft", "energy_above_hull_meV_per_atom": 0, "magnetic_order": "none"}, "notes_on_the_results": {"notes": ["The bands have a gap of 3.96 eV, against a gap of 4.00 eV without spin–orbit coupling.", "Within 0.3 eV of their top, the valence bands have maxima at Γ (one valley), at Γ (one valley, 0.02 eV lower), at a point near k = (0.19, 0.19, 0) (one valley, with one spin, 0.06 eV lower), at a point near k = (0.2, 0.19, 0.01) (6 valleys, with one spin, 0.06 eV lower) and further off at other points. Here k is in the reciprocal axes of the conventional cell. Valleys with a barrier of under 15 meV between them count as one. Where the coupling parts the spins, a valley that is named for a point may lie beside it.", "The highest power factor is sought among the dopings of 10¹⁷ to 10²¹ per cm³ that give the coefficient the carriers' own sign, and leave the Fermi level within 0.5 eV of the gap. At 300, 600 and 900 K it is still rising at one of those limits."]}, "run_times": {"this_property": ["r²SCAN+SOC single point with band energies, 3 runs (10 atoms, 108 k-points): from 9 s (bands at 49 k-points) to 71 s (bands at 261 k-points) on 16 vCPUs (AMD EPYC), summing to 1.8 min.", "BoltzTraP2, band interpolation and Boltzmann transport (10 atoms, 24 bands, 337 irreducible k-points): 26 s on 4 vCPUs (AMD EPYC).", "BoltzTraP2, band interpolation and search for valleys (10 atoms, 24 bands, 337 irreducible k-points): 7 s on 4 vCPUs (AMD EPYC).", "Together these used 30 vCPU-minutes."]}}